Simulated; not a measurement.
{"formula": "TaFeRuIr", "space_group": "Pmmm", "property": "magnetocrystalline anisotropy and orbital moments", "method": {"name": "r²SCAN with spin–orbit coupling, in the projected form, by second variation, summed by tetrahedra", "program": "dft", "known_error": "On 20 ferromagnetic metals in our tests, given their measured structures and orders, it had the measured easy direction for 16 and the anisotropy constant within a factor of two for 10, but another order can reverse its sign. r²SCAN has no unique form for spins that can tilt. On 60 random magnets with small cells, in the DFT code but with smearing, older PAW data and coarser k-meshes, the spin–orbit part in its multicollinear form, which we trust less, differed from the projected form's by a median of 21%, and had the other sign for 6. In the projected form, second variation came within 10% of self-consistent runs for 56 of the 58 of those that had both."}, "notes": ["With so heavy an element, second variation can be a third off a self-consistent result.", "The anisotropy is for 0 K, and includes the dipolar energy. We haven't tested the orbital moments against measurements.", "The remaining notes are on the crystal's structure and ground state.", "r²SCAN puts the magnetic metals Cr, Fe and Co too low in energy beside many of their compounds, so one that has been made can seem unstable, most of all where that element is among its competing phases.", "r²SCAN can give a metal moments that are too large, or that the real one lacks, and can choose the wrong order."], "structure": {"cell": {"a": 3.524, "b": 3.997, "c": 4.08}, "sites": [["Ta", "1a", 0, 0, 0], ["Fe", "1g", 0, 0.5, 0.5], ["Ru", "1f", 0.5, 0.5, 0], ["Ir", "1d", 0.5, 0, 0.5]], "relaxed_in": "r²SCAN", "starting_structure": "a calculated one from the Alexandria database"}, "values": {"anisotropy_constant_MJ_per_m3": 1.34, "anisotropy_energy_meV_per_magnetic_atom": 0.48, "easy_axis": "b", "hard_axis": "c", "direction_is_clear_of_the_k_point_error": true, "orbital_moments_μB": {"spins along b": {"Fe": 0.064}, "spins along a": {"Fe": 0.056}}}, "ground_state": {"method": "r²SCAN", "program": "dft", "energy_above_hull_meV_per_atom": 70, "magnetic_order": "antiferromagnetic"}, "notes_on_the_results": {"notes": ["In the calculated order, spins are parallel out to 3.52 Å, and opposed in all of the Fe–Fe pairs at 4.00 Å and in all at 4.08 Å. The real crystal's pattern can be another.", "Spin–orbit coupling is added to the collinear state by second variation. In r²SCAN the spin moments within atomic spheres are Fe ±2.96 μB.", "The easiest direction is b. Spins along a cost 0.48 meV per magnetic atom more, and along c, the hardest, 1.56. The barrier between the first two is K = 1.34 MJ/m³, to within about 0.03 from the k-points and how they are summed.", "In meV per magnetic atom, the energy along a less that along b is made of +0.51 from spin–orbit coupling in second variation with smearing, +0.01 from removing the smearing and −0.04 from the dipolar fields between the atoms (without a sample's shape). Half the change in each element's spin–orbit energy is Ta −0.07, Fe +0.05, Ru −0.09, Ir +0.52. That splits what two elements cause together equally between them, and would add up to the first part if second order were exact.", "Orbital moments are means over a site's atoms, projected on orthogonalised (Löwdin) atomic orbitals, in second variation, and positive where parallel to the atom's spin.", "The dipolar part is summed over the spin density of the run without spin–orbit coupling. It leaves out each atom's field on itself, taking an atom to be all the points that lie nearest to it.", "In its projected form, r²SCAN sees the spin density only along the direction that is being tested, so a tilt of the spins away from that direction has no exchange field.", "The finest k-mesh has 11,664 points. The directions' energies are summed on it by tetrahedra, which have no smearing but converge more slowly with the k-mesh. The density, the spin and orbital moments and the elements' shares have a Gaussian smearing of 0.1 eV. The PAW data and the cutoff, of 627 eV, are the defaults of the DFT code."]}, "run_times": {"this_property": ["r²SCAN single point (8 atoms, 432 k-points, spin-polarised): 57 s on 4 vCPUs (Intel Xeon).", "NumPy and SciPy, dipolar sum over the spin density: 5 s on 4 vCPUs (Intel Xeon).", "r²SCAN single point with force-theorem magnetic anisotropy, continued from the converged state, 2 runs (8 atoms, 432 k-points, spin-polarised): 11 min (3,456-point k-mesh for the non-self-consistent bands) and 28 min (11,664-point k-mesh for the non-self-consistent bands) on 4 vCPUs (Intel Xeon).", "Together these used 2.7 vCPU-hours."]}}